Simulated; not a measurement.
{"formula": "MgO", "crystal": "MgO", "space_group": "Fm-3m", "property": "how much a point defect lowers the lattice thermal conductivity", "of": {"defect": "Pb on Mg's site", "site": "4a (0, 0, 0)", "charge": 2, "unpaired_electrons": 0, "guest's_distance_from_that_site_in_r²SCAN_Å": 0.0, "masses_amu": {"Pb": 207.2, "Mg": 24.3}, "1e20_per_cm3_as_percent_of_the_atoms": 0.092}, "series": ["Defects on Mg's site in MgO, at a charge of +2, as scatterers of heat", "Pb on Mg's site in MgO, at each charge, as a scatterer of heat", "Pb on Mg's site in different crystals, at a charge of +2, as a scatterer of heat"], "method": {"programs": "VASP 6.6.1 for the forces, phono3py 4.13 for three-phonon scattering and the Boltzmann equation, FourPhonon 1.3 for four-phonon scattering, and our own scripts for the sum over the three lowest branches, isotope scattering (by Tamura's formula), relaxations, force constants and T-matrix", "steps": ["The defect's spin and starting structure were taken from a separate search of ours in VASP, among several structures. By that search's energies in r²SCAN, set against HSE06's band edges, this is its stable charge for Fermi levels from 0 to 2.82 eV above the valence-band top, in a gap of 6.54 eV.", "It was relaxed in r²SCAN in supercells of 64 and 216 sites, and from r²SCAN's structure in HSE06 and in PBEsol in 64, each at that method's own lattice constants, in a uniform background charge. Since one k-point can distort a defect in the small supercell, r²SCAN relaxed it there with 4 symmetric ones, and the force that one alone then leaves was taken out of the other two methods' relaxations. Its distances and stretching constants are given for the large supercell in r²SCAN, and for the small one in the other two.", "In each of those, force constants were calculated for the guest and its first neighbours, and for any far-moved or spin-bearing atoms and their neighbours, by moves of ±0.02 Å, with symmetry used for equivalent atoms. In r²SCAN's small supercell that was done for the nearest 19 atoms, out to about the second neighbours, and every method takes the outer ones' part from there. HSE06 and PBEsol take the change from the small supercell to the large one from r²SCAN. Further out, to about 8 Å, the change in the force constants comes from the defect's strain and the pure crystal's third-order constants.", "Each phonon's rate of scattering is the T-matrix's, which holds to all orders for one defect in an endless crystal (after Mingo and others, 2010). It's averaged over the defect's orientations, multiplied by the concentration, and added to the phonon's other rates. A rate that is given for a frequency is a weighted mean over the phonons within about 12% of it, each scaled to it as the fourth power (or within about 20% and as the square, for the pure crystal's). So near a sharp resonance it can be far from the rate at that very frequency. Mass and bonds interfere, so their separate parts don't add up to the whole. A resonance here is a frequency at which one scattering channel's phase shift rises through an odd multiple of π/2, where that channel scatters as strongly as it can. It may be sharp or very broad, and is counted only if the shift goes on by at least 0.1π before it falls back. The shifts are found with the crystal's spectrum smoothed over about 0.2% of its highest frequency, so a resonance that needs a sharper feature of that spectrum, such as a flat band's edge, isn't counted. In 200 tests on coarser grids of frequencies and wavevectors, 96% gave the same result within 3%. In the others the lowest resonance moved by up to 60%, or was found on only one grid.", "The pure crystal was relaxed in each method, at 0 K and with no thermal expansion. HSE06's was relaxed in r²SCAN with the hybrid's change in the forces and stress added, as found in a supercell of 64 atoms.", "Its harmonic force constants come from moving each atom by ±0.02 Å, in r²SCAN in a supercell of 216 atoms. HSE06's and PBEsol's are those, plus the method's own difference from r²SCAN in 64 atoms. Each supercell has one k-point, away from Γ, and a cutoff of 420 eV. The dipoles' long-range part has VASP's Born charges in PBEsol, and the electronic permittivity in r²SCAN from our DFT code. It's multiplied by 1.01 in HSE06 and 0.92 in PBEsol, as fitted to their distant force constants.", "Its third- and fourth-order constants were fitted to the forces in small, randomly shaken supercells, in r²SCAN and in PBEsol. HSE06 has no fit of its own. It takes r²SCAN's, with the third order multiplied by 0.98, the ratio of the two methods' cubic forces in one shaken supercell.", "The conductivity is the lattice's alone, with three-phonon, four-phonon and natural isotope scattering, and is a mean over directions unless one is named. Relaxation times were summed over a mesh of 29,791 wavevectors, except in the three lowest branches, which our own script summed over 6,000 distinct ones that crowd towards Γ. There the three- and four-phonon rates are interpolated, with the three-phonon ones near Γ calculated on meshes two and four times as fine. For longer waves than were calculated, both are taken to fall as the square of the frequency. What the full solution of the Boltzmann equation adds to the relaxation times' result was taken from a mesh of 9,261 wavevectors, and the tunnelling between branches was added."], "known_error": "This method missed our pass mark against measurements at 300 K. For 11 impurities that give few free carriers, r²SCAN's added thermal resistivity is typically off by a factor of 1.6, either way, where the mark was 1.5. The worst three are off by 2.5 to 3, and the conductivity itself typically by 22%. Of 21 pairs of their samples that differ clearly, 15 are in the right order. A twelfth impurity gave no result. No oxide is in that check. It's much worse for dopants that give free carriers. For five in Si, 3C-SiC and GaN, the measured added resistivity is typically four times r²SCAN's, and can be far more, probably because the carriers' own scattering is left out. So these values aren't those of a crystal with that many free carriers. The change in the force constants is cut off beyond the nearest atoms, in every method alike. Against r²SCAN's own forces for a frozen sound wave, on ten dopants, that put the bonds' part of the scattering off by about 10% in the middle of the acoustic band, and by a typical factor of 1.5 (2.7 at worst) at the lowest frequencies tested, either way. Against published calculations of 12 defects, r²SCAN's added resistivity is within 40% for nine. For three shallow dopants it's about two to four times smaller than theirs, which we haven't explained."}, "results": {"r²SCAN": {"mean_conductivity_at_300_K_without_free_carriers_W_per_m_K": {"pure": 50.4, "1e17 per cm³": 50.3, "1e18 per cm³": 49.9, "1e19 per cm³": 46.4, "1e20 per cm³": 31.8, "1e21 per cm³": 11.3}, "defects_per_cm3_that_lower_it_by": {"a tenth": 1.4e+19, "half": 2e+20}, "with_1e20_defects_per_cm3": {"fall_at_300_K_percent": 37, "added_thermal_resistivity_at_300_K_m_K_per_kW": 12, "conductivity_at_300_K_with_part_of_the_scattering_W_per_m_K": {"the change of mass alone": 38.9, "the change of the bonds alone": 42.3}, "other_conductivities_W_per_m_K": {"at 200 K": {"pure": 81.8, "with_defects": 41.1}, "at 400 K": {"pure": 36.0, "with_defects": 25.4}, "at 600 K": {"pure": 22.3, "with_defects": 17.7}, "with boundaries that limit free paths to 20 nm, at 300 K": {"pure": 19.7, "with_defects": 15.5}, "with boundaries that limit free paths to 100 nm, at 300 K": {"pure": 32.9, "with_defects": 22.6}, "with boundaries that limit free paths to 1000 nm, at 300 K": {"pure": 44.2, "with_defects": 27.8}}, "below_which_half_of_the_heat_is_carried_by_relaxation_times_at_300_K": {"frequency_THz": {"pure": 6.9}, "free_path_nm": {"pure": 33}}, "mean_scattering_rates_of_phonons_at_300_K_per_ns": {"2 THz": {"by_the_defects": 8.4, "by_their_mass_alone": 15, "by_their_bonds_alone": 0.11, "in_the_pure_crystal": 55}, "3 THz": {"by_the_defects": 150, "by_their_mass_alone": 680, "by_their_bonds_alone": 0.73, "in_the_pure_crystal": 140}, "4 THz": {"by_the_defects": 450, "by_their_mass_alone": 150, "by_their_bonds_alone": 2.6, "in_the_pure_crystal": 300}, "6 THz": {"by_the_defects": 94, "by_their_mass_alone": 45, "by_their_bonds_alone": 13, "in_the_pure_crystal": 330}, "8 THz": {"by_the_defects": 94, "by_their_mass_alone": 27, "by_their_bonds_alone": 78, "in_the_pure_crystal": 370}, "12 THz": {"by_the_defects": 210, "by_their_mass_alone": 22, "by_their_bonds_alone": 200, "in_the_pure_crystal": 540}}}, "lowest_resonance": {"frequency_THz": 3.7}, "the_guest's_neighbours": [{"to": "6 O", "distance_Å": 2.14, "stretching_constant_eV_per_Å2": 8.9}], "Mg's_neighbours_in_the_pure_crystal": [{"to": "6 O", "distance_Å": 2.1, "stretching_constant_eV_per_Å2": 1.4}], "principal_stiffnesses_against_moving_that_atom_alone_eV_per_Å2": {"Pb": [29.0, 29.0, 29.0], "Mg in the pure crystal": [12.3, 12.3, 12.3]}}, "HSE06": {"mean_conductivity_at_300_K_without_free_carriers_W_per_m_K": {"pure": 51.2, "1e17 per cm³": 51.2, "1e18 per cm³": 50.7, "1e19 per cm³": 47.1, "1e20 per cm³": 31.9, "1e21 per cm³": 11.2}, "defects_per_cm3_that_lower_it_by": {"a tenth": 1.3e+19, "half": 1.9e+20}, "with_1e20_defects_per_cm3": {"fall_at_300_K_percent": 38, "added_thermal_resistivity_at_300_K_m_K_per_kW": 12, "conductivity_at_300_K_with_part_of_the_scattering_W_per_m_K": {"the change of mass alone": 39.3, "the change of the bonds alone": 43.1}, "other_conductivities_W_per_m_K": {"at 200 K": {"pure": 83.3, "with_defects": 41.2}, "at 400 K": {"pure": 36.7, "with_defects": 25.6}, "at 600 K": {"pure": 22.6, "with_defects": 17.8}, "with boundaries that limit free paths to 20 nm, at 300 K": {"pure": 19.8, "with_defects": 15.6}, "with boundaries that limit free paths to 100 nm, at 300 K": {"pure": 33.2, "with_defects": 22.6}, "with boundaries that limit free paths to 1000 nm, at 300 K": {"pure": 44.8, "with_defects": 27.8}}, "below_which_half_of_the_heat_is_carried_by_relaxation_times_at_300_K": {"frequency_THz": {"pure": 6.8}, "free_path_nm": {"pure": 34}}, "mean_scattering_rates_of_phonons_at_300_K_per_ns": {"2 THz": {"by_the_defects": 8.8, "by_their_mass_alone": 15, "by_their_bonds_alone": 0.15, "in_the_pure_crystal": 53}, "3 THz": {"by_the_defects": 150, "by_their_mass_alone": 690, "by_their_bonds_alone": 0.91, "in_the_pure_crystal": 130}, "4 THz": {"by_the_defects": 450, "by_their_mass_alone": 150, "by_their_bonds_alone": 2.8, "in_the_pure_crystal": 290}, "6 THz": {"by_the_defects": 97, "by_their_mass_alone": 44, "by_their_bonds_alone": 13, "in_the_pure_crystal": 330}, "8 THz": {"by_the_defects": 96, "by_their_mass_alone": 26, "by_their_bonds_alone": 80, "in_the_pure_crystal": 370}, "12 THz": {"by_the_defects": 210, "by_their_mass_alone": 22, "by_their_bonds_alone": 200, "in_the_pure_crystal": 540}}}, "lowest_resonance": {"frequency_THz": 3.7}, "the_guest's_neighbours": [{"to": "6 O", "distance_Å": 2.12, "stretching_constant_eV_per_Å2": 9.1}], "Mg's_neighbours_in_the_pure_crystal": [{"to": "6 O", "distance_Å": 2.1, "stretching_constant_eV_per_Å2": 1.3}], "principal_stiffnesses_against_moving_that_atom_alone_eV_per_Å2": {"Pb": [29.6, 29.6, 29.6], "Mg in the pure crystal": [12.3, 12.3, 12.3]}}, "PBEsol": {"mean_conductivity_at_300_K_without_free_carriers_W_per_m_K": {"pure": 50.5, "1e17 per cm³": 50.5, "1e18 per cm³": 50.0, "1e19 per cm³": 46.5, "1e20 per cm³": 31.6, "1e21 per cm³": 11.0}, "defects_per_cm3_that_lower_it_by": {"a tenth": 1.3e+19, "half": 1.9e+20}, "with_1e20_defects_per_cm3": {"fall_at_300_K_percent": 38, "added_thermal_resistivity_at_300_K_m_K_per_kW": 12, "conductivity_at_300_K_with_part_of_the_scattering_W_per_m_K": {"the change of mass alone": 39.0, "the change of the bonds alone": 41.9}, "other_conductivities_W_per_m_K": {"at 200 K": {"pure": 81.1, "with_defects": 40.4}, "at 400 K": {"pure": 36.2, "with_defects": 25.4}, "at 600 K": {"pure": 22.3, "with_defects": 17.6}, "with boundaries that limit free paths to 20 nm, at 300 K": {"pure": 20.0, "with_defects": 15.7}, "with boundaries that limit free paths to 100 nm, at 300 K": {"pure": 33.5, "with_defects": 22.9}, "with boundaries that limit free paths to 1000 nm, at 300 K": {"pure": 44.8, "with_defects": 27.9}}, "below_which_half_of_the_heat_is_carried_by_relaxation_times_at_300_K": {"frequency_THz": {"pure": 6.9}, "free_path_nm": {"pure": 30}}, "mean_scattering_rates_of_phonons_at_300_K_per_ns": {"2 THz": {"by_the_defects": 10, "by_their_mass_alone": 17, "by_their_bonds_alone": 0.13, "in_the_pure_crystal": 55}, "3 THz": {"by_the_defects": 200, "by_their_mass_alone": 710, "by_their_bonds_alone": 0.85, "in_the_pure_crystal": 150}, "4 THz": {"by_the_defects": 370, "by_their_mass_alone": 130, "by_their_bonds_alone": 2.7, "in_the_pure_crystal": 290}, "6 THz": {"by_the_defects": 87, "by_their_mass_alone": 42, "by_their_bonds_alone": 14, "in_the_pure_crystal": 310}, "8 THz": {"by_the_defects": 94, "by_their_mass_alone": 25, "by_their_bonds_alone": 86, "in_the_pure_crystal": 350}, "12 THz": {"by_the_defects": 220, "by_their_mass_alone": 20, "by_their_bonds_alone": 220, "in_the_pure_crystal": 550}}}, "lowest_resonance": {"frequency_THz": 3.6}, "the_guest's_neighbours": [{"to": "6 O", "distance_Å": 2.14, "stretching_constant_eV_per_Å2": 8.5}], "Mg's_neighbours_in_the_pure_crystal": [{"to": "6 O", "distance_Å": 2.1, "stretching_constant_eV_per_Å2": 1.3}], "principal_stiffnesses_against_moving_that_atom_alone_eV_per_Å2": {"Pb": [27.3, 27.3, 27.3], "Mg in the pure crystal": [11.8, 11.8, 11.8]}}}, "agreement": "At 300 K, 1e20 of these defects per cm³ lower the mean conductivity by 37% in r²SCAN, 38% in HSE06 and 38% in PBEsol. So the methods agree closely on the added resistivity, whose largest value is 1.02 times the smallest. Beside that of the Mg that it replaces, the guest's mean stiffness is 135% higher in r²SCAN, 142% higher in HSE06 and 132% higher in PBEsol. In r²SCAN and HSE06 the change of mass alone scatters more than that of the bonds; in PBEsol the changes of mass and of the bonds scatter about equally. The lowest resonance is at 3.7 THz in r²SCAN, 3.7 THz in HSE06 and 3.6 THz in PBEsol.", "structure": {"host": {"cell_in_Å": {"r²SCAN": {"a": 4.193}, "HSE06": {"a": 4.197}, "PBEsol": {"a": 4.208}}, "sites_in_r²SCAN": [["Mg", "4a", 0.0, 0.0, 0.0], ["O", "4b", 0.5, 0.5, 0.5]], "starting_structure": "a measured one from the Crystallography Open Database"}, "the_guest's_place_in_r²SCAN_as_fractions_of_the_cell": [0.0, 0.0, 0.0], "nearby_atoms_in_r²SCAN_in_Å_from_the_guest_with_x_along_a_and_y_in_the_plane_of_a_and_b": [["Pb", 0.0, 0.0, 0.0], ["O", 0.0, 0.0, 2.14], ["O", 0.0, 2.14, 0.0], ["O", -2.14, 0.0, 0.0], ["O", 2.14, 0.0, 0.0], ["O", 0.0, -2.14, 0.0], ["O", 0.0, 0.0, -2.14], ["Mg", 2.17, 2.17, 0.0], ["Mg", -2.17, -2.17, 0.0], ["Mg", -2.17, 0.0, -2.17], ["Mg", 0.0, 2.17, -2.17], ["Mg", 2.17, 0.0, 2.17], ["Mg", 0.0, -2.17, 2.17], ["Mg", 2.17, -2.17, 0.0], ["Mg", 0.0, -2.17, -2.17], ["Mg", 2.17, 0.0, -2.17], ["Mg", -2.17, 2.17, 0.0], ["Mg", -2.17, 0.0, 2.17], ["Mg", 0.0, 2.17, 2.17]]}, "notes": {"on all the methods": ["These values are for this defect alone, spread at random, with no clusters or precipitates. The higher concentrations may be far more than the crystal can dissolve.", "A charged defect comes with free carriers or with other defects that balance its charge, and their own scattering is left out, as is any heat that carriers conduct. For a shallow dopant, the free carriers can scatter more than the dopant does.", "The charge's pull on the ions is included only within the supercell. In 16 tests in r²SCAN, carrying it on to 11 Å by Coulomb's law typically raised the added resistivity by about 10% (from −4 to +21%), so it's probably a little low here, unless other charges screen that pull. The rates at the lowest frequencies typically rose by half, and at most nearly threefold, while some others fell. In 56 more tests it moved the lowest resonance by over 10% in about a tenth, and at most by a factor of two.", "Spin–orbit coupling is left out.", "In r²SCAN, the added resistivity at 1e20 per cm³ changes by 0.73% without the finest mesh of wavevectors, by relaxation times, and by 0.3% if the second neighbours' own force constants come from the strain alone.", "The pure crystal's own force constants and scattering rates were calculated once beforehand, in 138 core-hours, which the runs below leave out.", "VASP prints its BRMIX warning once in a charged cell's first, rough run, since that starts from neutral atoms' density. That one is harmless."]}, "run_times": ["r²SCAN relaxation in VASP, 3 runs (64 to 216 atoms): 354 to 1,659 s each on 32 vCPUs (AMD EPYC, Intel Xeon).", "r²SCAN relaxation in VASP (64 atoms): 26 s on 16 vCPUs (AMD EPYC).", "r²SCAN force constants in VASP (64 atoms): 671 s on 16 vCPUs (AMD EPYC).", "the change in the force constants, and the supercell's stability, 4 runs: 1 to 2 s each on 4 vCPUs (AMD EPYC, Intel Xeon).", "r²SCAN force constants in VASP (216 atoms): 2,361 s on 32 vCPUs (Intel Xeon).", "the T-matrix, and the Boltzmann equation in phono3py, 3 runs: 272 to 292 s each on 16 vCPUs (AMD EPYC, Intel Xeon).", "the scattering's phase shifts, for any resonances, 3 runs: 74 to 81 s each on 16 vCPUs (Intel Xeon).", "HSE06 relaxation in VASP (64 atoms): 261 s on 16 vCPUs (AMD EPYC).", "HSE06 force constants in VASP (64 atoms): 834 s on 16 vCPUs (AMD EPYC).", "PBEsol relaxation in VASP (64 atoms): 53 s on 16 vCPUs (Intel Xeon).", "PBEsol force constants in VASP (64 atoms): 253 s on 16 vCPUs (Intel Xeon)."]}